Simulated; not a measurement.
{"series": "Knocking Cl, kicked with any ligands of its own, off bare monoclinic HfO₂(-111), along the normal, after a modification (1 in the cell, or 0.8 per nm²)", "what_changes": "the modifier, and with it the site", "about": "These values are gathered from the members' own records, and the series may have further members that aren't given here. A pair of members is compared in the methods that have both. The methods disagree on it if two put it in opposite orders, each by more than any stated margin, and it's otherwise too close to tell if one is within that margin. Signs are counted likewise. A percentage is null where the mean size is within the margin. Agreement between methods doesn't show that they're right.", "quantities": [{"quantity": "the least kick that takes it off, in eV", "methods_and_checks": ["Molecular dynamics in r²SCAN in VASP, on few k-points, with each threshold found to within 3%. Where surfaces are compared, each has one site, chosen for its few bonds to the host, and beside a foreign atom if any is. It needn't be the easiest site. A group's atoms all get the same velocity, and the threshold for a recoil of just one of them could be quite different. A sample was searched again in other functionals. Three thresholds in r²SCAN were checked against electron-beam damage. A threshold's largest part is the energy to free an atom, which was checked by 24 elements' cohesive energies, without zero-point or spin–orbit terms. In r²SCAN those are a mean of 0.36 eV (6%) off, and the differences between elements 0.51 eV (25%), of which 94% have the right sign. The three thresholds meet the marks that were set beforehand, and those differences miss theirs, of 20%. Neither check has a surface of this sort, so it's unchecked."], "members": [{"member": "O replaced by 2 Cl: Cl from atom 107, with 2 bonds to Hf", "note": "Its own record lists doubts.", "r²SCAN": 6.4}, {"member": "added HCl: Cl from atom 108, with 3 bonds to Hf", "note": "Its own record lists doubts.", "r²SCAN": 6.06}]}, {"quantity": "the frozen removal energy, in eV", "methods_and_checks": ["In VASP, on few k-points. The energy to take the kicked atoms far away with every atom frozen, theirs and the slab's, as single points on the r²SCAN structure. The slab and the free atoms are each neutral, and each the lowest that a few starting spins led to. The other methods start from r²SCAN's electronic states, and only rVV10 has long-range dispersion. Nothing relaxes, so it's more than a desorption energy. It can't be measured."], "members": [{"member": "O replaced by 2 Cl: Cl from atom 107, with 2 bonds to Hf", "note": "Its own record lists doubts.", "r²SCAN": 5.69, "r²SCAN+rVV10": 5.83, "PBEsol": 5.81, "RPBE": 5.15, "HSE06": 5.59}, {"member": "added HCl: Cl from atom 108, with 3 bonds to Hf", "note": "Its own record lists doubts.", "r²SCAN": 5.5, "r²SCAN+rVV10": 5.63, "PBEsol": 5.59, "RPBE": 5.02, "HSE06": 5.41}], "agreement": {"margin": 0.1, "all methods": {"on_each_member's_sign": {"agree": 2, "disagree": 0}, "on_each_pair's_order": {"agree": 1, "disagree": 0}}, "r²SCAN+rVV10 against r²SCAN": {"on_each_member's_sign": {"agree": 2, "disagree": 0}, "on_each_pair's_order": {"agree": 1, "disagree": 0}, "mean_difference": 0.135, "mean_absolute_difference_as_percent_of_the_mean_size": 2.4, "mean_absolute_difference_in_changes_between_members_as_percent_of_their_mean_size": 5.3}, "PBEsol against r²SCAN": {"on_each_member's_sign": {"agree": 2, "disagree": 0}, "on_each_pair's_order": {"agree": 1, "disagree": 0}, "mean_difference": 0.105, "mean_absolute_difference_as_percent_of_the_mean_size": 1.9, "mean_absolute_difference_in_changes_between_members_as_percent_of_their_mean_size": 15.8}, "RPBE against r²SCAN": {"on_each_member's_sign": {"agree": 2, "disagree": 0}, "on_each_pair's_order": {"agree": 1, "disagree": 0}, "mean_difference": -0.51, "mean_absolute_difference_as_percent_of_the_mean_size": 9.1, "mean_absolute_difference_in_changes_between_members_as_percent_of_their_mean_size": 31.6}, "HSE06 against r²SCAN": {"on_each_member's_sign": {"agree": 2, "disagree": 0}, "on_each_pair's_order": {"agree": 1, "disagree": 0}, "mean_difference": -0.095, "mean_absolute_difference_as_percent_of_the_mean_size": 1.7, "mean_absolute_difference_in_changes_between_members_as_percent_of_their_mean_size": 5.3}}}]}